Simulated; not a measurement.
{"formula": "KNa2CrF6", "space_group": "P2_1/c", "property": "effective masses", "method": {"name": "r²SCAN+U without spin–orbit coupling or phonons, as the bare bands' conductivity masses, averaged over each edge's carriers at 300 K", "program": "The DFT code and BoltzTraP2 26.3.1"}, "notes": ["A carrier's mass is the harmonic mean over directions.", "The distance to the next band is the least at one k-point, among the states within 0.1 eV of the edge.", "A density-of-states mass is that of one band with both spins which would hold as many carriers.", "The moments are held in their order, which a real crystal may have lost at 300 K. Another order, even of nearly the same energy, can halve or double a heavy mass.", "Values are capped at 50 mₑ. A heavier mass is only rough, and the interpolation's noise can make it far too light.", "These masses can depend strongly on the U, and with the same U two codes differed by a quarter in one of our tests. Real carriers in such a crystal may hop as small polarons, which are left out.", "Coordinates of k are in the reciprocal axes of the conventional cell.", "The remaining notes are on the crystal's structure and ground state.", "In our tests on five chlorides and bromides, the gap in r²SCAN with a U was up to 1.5 eV too narrow. We have tested no fluoride, whose gap may be several eV too narrow.", "r²SCAN+U can choose the wrong magnetic order, or give one to a crystal that really has none."], "caution": "Some of these results are doubtful; see the notes after them.", "values": {"electron_mass_mₑ": "over 50", "electron_masses_by_direction_mₑ": {"along b": "over 50", "at 15° from the normal to the ab plane": "over 50", "at 15° from a": "over 50"}, "electron_density_of_states_mass_mₑ": 30, "effective_density_of_conduction_states_at_300_K_per_cm3": 4.1e+21, "conduction_bottom_at": "Γ", "distance_to_the_next_conduction_band_of_its_spin_eV": 0.0, "distance_to_the_conduction_bottom_of_the_other_spin_eV": 0.83, "hole_mass_mₑ": 45, "hole_masses_by_direction_mₑ": {"at 3° from a": 19, "along b": "over 50", "at 3° from the normal to the ab plane": "over 50"}, "hole_density_of_states_mass_mₑ": 20, "effective_density_of_valence_states_at_300_K_per_cm3": 2.2e+21, "valence_top_at": "zone-boundary point k = (0.5, 0, 0)", "distance_to_the_next_valence_band_of_its_spin_eV": 0.0, "distance_to_the_valence_top_of_the_other_spin_eV": 2.3}, "structure": {"cell": {"a": 5.618, "b": 6.071, "c": 9.848, "beta": 123.82}, "sites": [["K", "2a", 0, 0, 0], ["Na", "4e", 0.2148, 0.0282, 0.7166], ["Cr", "2d", 0.5, 0, 0.5], ["F", "4e", 0.1835, 0.1463, 0.4796], ["F", "4e", 0.2382, 0.7369, 0.8735], ["F", "4e", 0.4313, 0.1376, 0.3049]], "relaxed_in": "r²SCAN+U (U = 1 eV on Cr)", "starting_structure": "a calculated one from the Alexandria database"}, "ground_state": {"method": "r²SCAN+U", "program": "dft", "energy_above_hull_meV_per_atom": 46, "magnetic_order": "ferromagnetic", "kind_of_order_is_decided_in_this_method": false}, "notes_on_the_results": {"notes": ["Electrons, whose edge lies at Γ: 93 mₑ along b, 100 at 15° from the normal to the ab plane and 310 at 15° from a, with a harmonic mean of 120. Their density-of-states mass, that of one band with both spins which would hold as many carriers as all their valleys do, is 29.9 mₑ. At the edge's own wavevector, the next band of its spin lies 0.04 eV higher. Among the states within 0.1 eV of the edge, that vertical distance falls to zero. The other spin's edge lies about 0.83 eV higher.", "Holes, whose edge lies at the zone-boundary point k = (0.5, 0, 0): 19.2 mₑ at 3° from a, 130 along b and 140 at 3° from the normal to the ab plane, with a harmonic mean of 44.6. Their density-of-states mass, that of one band with both spins which would hold as many carriers as all their valleys do, is 20.0 mₑ. Two bands of one spin meet at the edge, to within 5 meV. The other spin's edge lies about 2.30 eV lower.", "HSE06 puts the conduction bottom at zone-boundary point k = (0, 0.5, 0.5), so the electrons' masses may differ from these.", "A check of the slopes at some points suggests that the interpolation makes the holes about 8% too heavy.", "The remaining notes are on the crystal's structure and ground state.", "The magnetic order is undecided, since the lowest states are too close to rank with confidence."], "on_the_method": {"known_error": "We have no test on magnets or on bands as narrow as its electrons' and holes', whose masses depend strongly on the functional and the U, and whose real carriers often hop as small polarons."}}, "run_times": {"this_property": ["r²SCAN+U single point with band energies, 4 runs (20 atoms, 144 k-points, spin-polarised): from 49 s (bands at 115 k-points) to 2.9 min (bands at 320 k-points) on 16 vCPUs (Intel Xeon), summing to 6.0 min.", "BoltzTraP2, band interpolation and Boltzmann transport (20 atoms, 10 bands, 138 irreducible k-points): 6 s on 4 vCPUs (Intel Xeon).", "Together these used 97 vCPU-minutes."]}}